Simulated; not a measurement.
{"film": "amorphous AlN", "guest": "Sc", "method": "Plane-wave PAW DFT in our DFT code, at Γ, in fixed periodic cells with one added atom of the guest. Many starts were proposed by a learned potential, and r²SCAN found every structure here, with a cutoff of 330 eV, coarse grids and a held total spin. Energies are single points at those structures, with a free spin and the program's search for lower electronic states, in r²SCAN, r²SCAN+rVV10 and PBEsol at 570 eV, and in HSE06 and DD-PBE0 at 510 eV. (The cutoffs are smooth, and the program's warnings quote their upper ends, 10% higher.) Another method may prefer another site, spin or path than r²SCAN's. DD-PBE0 is PBE0 with 1/ε∞ of exact exchange, here 0.23. A full shell with a wide gap was tested for a magnetic state only in r²SCAN. There is no spin–orbit coupling, and no thermal or zero-point term. A cell's highest filled and lowest empty Kohn–Sham levels are given where they lie at the guest, shifted for its images, which can put them outside the gap.", "cells": "The film is modelled by 6 periodic cells, with no surface, which were chosen from 12 for a low energy and a wide gap. First the learned potential PET-MAD-S 1.6 quenched them from the melt at a median rate of about 100 K/ps, with springs to keep hot anions from pairing. r²SCAN, in an earlier build of our DFT code, then aged each by keeping whichever of over 100 local disturbances lowered it, and r²SCAN+rVV10 relaxed it to zero stress. This record uses 3 of them.", "check_against_measurements": "We found no measured energy of solution or charge level to check these against. Ten ions' bonds in silica, two silicate glasses and As₂Se₃ were a mean of 3.7% from those in X-ray absorption, and mostly too long, which missed our mark of 3%. The measured ions have compensating charges nearby, which these lack, and six are in a glass of another composition.", "known_errors": "Cells scatter by a median 0.14 eV, and in 10 trials another seed's first search moved the stablest energy by a mean of 0.15 eV (each about 6% of a typical one), and at worst by 0.65 eV. In cells four times as large, 9 energies at charge +1 moved by a mean of 0.02 eV (about 1%), 16 at +2 by 0.10 eV (2%), and 10 at higher charges by 0.25 eV (5%), and at worst by 0.53 eV. About a tenth of charged sites have a potential that is centred away from the guest, and can be further off. VASP's r²SCAN, at the same structures, differed from 21 energies of solution by a mean of 0.04 eV (1.5%). A search twice as hard found a site over 0.1 eV lower for 16 of 81 charges, and ended that much higher for 3. Real films have rarer and deeper sites, and other defects, than a few small cells do, and their density may differ.", "film_alone": {"atoms_in_a_cell": {"Al": 54, "N": 54}, "density_g_per_cm3": 3.11, "r²SCAN_permittivity_at_Γ_as_a_median_of_three_cells": {"static": 9.71, "optical": 4.26}, "gap_at_Γ_eV": {"r²SCAN": 2.81, "r²SCAN+rVV10": 2.77, "PBEsol": 2.27, "HSE06": 3.54, "DD-PBE0": 4.12}}, "definitions": "An energy of solution is that of moving one atom from its own crystal (hcp Sc, relaxed in each semilocal method on a dense mesh), or from the vacuum, to the lowest site found in a cell. Any electrons go to or from the middle of that method's gap. A real contact sets another Fermi level, and each eV higher adds the charge × 1 eV, so a negative energy needn't mean that the metal dissolves. A charge is the whole cell's, and needn't be the guest's oxidation state. Its images are corrected by Kumagai and Oba's scheme. Charges from 0 to +3 were tried. A learned potential relaxed over 100 starts in a cell, in its voids and its bonds, and at each charge r²SCAN relaxed the lowest few and some others. The guest replaces no atom, so a slow reaction with the film could end lower. A charge has values only if r²SCAN leaves no loose electron, hole or spin in the film in at least half of the cells, though the film's own bonds may take up or give a pair of electrons. A level under 0 or over the gap lies in a band. Two of the film's atoms count as bonded up to 0.33 Å over their covalent radii's sum, unless both are Si, Ge, B or P and they share two or more N, O or C neighbours. A bond is listed as broken or made only if their distance also changes by over 0.5 Å, and a metal's contacts with metals, Si or Ge aren't listed.", "stablest_charge_at_mid-gap": {"r²SCAN": "+1", "r²SCAN+rVV10": "+1", "PBEsol": "+1", "HSE06": "+3", "DD-PBE0": "+3"}, "its_mean_energy_of_solution_eV": {"from_its_crystal": {"r²SCAN": -0.75, "r²SCAN+rVV10": -0.9, "PBEsol": -0.99}, "from_the_free_atom": {"r²SCAN": -4.76, "r²SCAN+rVV10": -5.1, "PBEsol": -5.53, "HSE06": -4.93, "DD-PBE0": -4.93}}, "references'_moments_μB": {"the_free_atom": 1.0, "an_atom_of_its_crystal": {"r²SCAN": 0.7, "r²SCAN+rVV10": 0.7, "PBEsol": 0.0}}, "mean_charge_levels_over_the_valence_edge_eV": {"r²SCAN": {"+3/+1": 1.29}, "r²SCAN+rVV10": {"+3/+1": 1.28}, "PBEsol": {"+3/+1": 1.09}, "HSE06": {"+3/+1": 1.87}, "DD-PBE0": {"+3/+1": 2.16}}, "methods_agree_on": {"the_stablest_charge": false, "the_sign_from_its_crystal": true, "the_sign_from_the_free_atom": true}, "by_charge": {"+1": {"mean_from_its_crystal_eV": {"r²SCAN": -0.75, "r²SCAN+rVV10": -0.9, "PBEsol": -0.99}, "mean_from_the_free_atom_eV": {"r²SCAN": -4.76, "r²SCAN+rVV10": -5.1, "PBEsol": -5.53, "HSE06": -4.73, "DD-PBE0": -4.74}, "r²SCAN_lowest_sites": {"cell 1": {"from_its_crystal_eV": -0.65, "charge_correction_in_that_eV": 0.09, "film's_bonds_changed": {"broken": {"Al–N": 7}, "made": {"Al–N": 7}}, "neighbours_Å": "N 2.01, N 2.18, N 2.20, N 2.24, Al 3.16", "cell's_moment_μB": 0, "atoms_within_3.6_Å_of_the_guest_xyz": "N -0.15 0.40 -1.97; N -2.12 -0.25 0.45; N 1.37 1.31 1.12; N 0.03 -1.72 1.44; Al 2.25 -0.29 1.29; Al -1.59 -1.01 2.10; Al -0.27 2.31 -2.00; Al 2.99 -0.35 -0.96; Al 1.95 2.54 -0.19; Al -0.27 -3.19 0.29; Al -2.80 -1.41 -0.81; Al -2.82 1.15 1.41; N 0.28 3.35 -0.60; Al -1.88 0.61 -2.84; Al 0.39 -0.67 -3.42; N -1.70 -2.91 -0.99"}, "cell 2": {"from_its_crystal_eV": -1.23, "charge_correction_in_that_eV": 0.01, "film's_bonds_changed": {"broken": {"Al–N": 13}, "made": {"Al–N": 10}}, "neighbours_Å": "N 2.03, N 2.14, N 2.14, N 2.23, N 2.56, Al 2.61, N 2.88", "cell's_moment_μB": 0, "atoms_within_3.6_Å_of_the_guest_xyz": "N 1.30 0.28 -1.53; N -1.73 -1.06 -0.69; N 0.81 1.14 1.63; N 0.64 -1.90 0.97; N -0.96 2.29 -0.65; Al -0.77 2.22 1.13; Al -1.18 -2.34 0.61; N -2.26 1.08 1.42; Al 1.94 -1.40 -1.62; Al -3.08 0.17 -0.16; Al -1.19 -1.79 -2.33; Al 2.80 1.28 1.07; N 0.53 -2.66 -1.84; Al 0.76 0.64 -3.31; Al 0.18 3.02 -1.76; Al 0.52 0.37 3.50; Al 2.71 1.50 -1.79"}, "cell 3": {"from_its_crystal_eV": -0.36, "charge_correction_in_that_eV": 0.25, "film's_bonds_changed": {"broken": {"Al–N": 4}, "made": {"Al–N": 2}}, "neighbours_Å": "N 2.01, N 2.06, N 2.09, N 2.36, Al 2.58", "cell's_moment_μB": 0, "atoms_within_3.6_Å_of_the_guest_xyz": "N -0.82 0.11 1.83; N 0.97 -1.73 -0.53; N 1.11 1.70 -0.47; N -1.65 -0.71 -1.53; Al -1.97 1.12 -1.24; Al -0.34 -2.15 -1.81; Al -0.38 2.80 -0.28; Al 2.63 -1.14 -1.04; Al -2.41 1.16 1.61; Al 2.67 1.52 0.56; Al 0.50 0.63 3.04; Al -1.91 -1.27 2.49; Al 1.02 2.39 -2.26; N -2.69 -1.95 0.90; Al -3.31 -0.84 -0.43; Al 1.35 -3.09 0.72; N -3.39 0.95 0.02; N 2.19 1.49 2.40"}}}, "+3": {"mean_from_its_crystal_eV": {"r²SCAN": -0.51, "r²SCAN+rVV10": -0.7, "PBEsol": -0.9}, "mean_from_the_free_atom_eV": {"r²SCAN": -4.52, "r²SCAN+rVV10": -4.89, "PBEsol": -5.44, "HSE06": -4.93, "DD-PBE0": -4.93}, "r²SCAN_lowest_sites": {"cell 1": {"from_its_crystal_eV": -0.12, "charge_correction_in_that_eV": 1.61, "film's_bonds_changed": {"broken": {"Al–N": 5}, "made": {"Al–N": 3}}, "neighbours_Å": "N 2.08, N 2.11, N 2.14, N 2.22, N 2.48, Al 2.63", "guest's_Bader_charge_e": 1.93, "cell's_moment_μB": 0, "atoms_within_3.6_Å_of_the_guest_xyz": "N -1.56 0.36 1.32; N 0.54 -1.92 -0.68; N 1.61 0.30 1.37; N -0.24 1.75 -1.35; N 2.06 0.49 -1.29; Al 1.43 2.13 -0.59; Al 1.47 -1.09 -2.09; Al -3.01 -0.39 0.31; Al -1.09 -2.61 -1.15; Al 3.09 -0.07 0.17; N -2.49 -1.40 -1.23; Al 1.17 -0.61 2.89; Al -1.55 2.18 1.72; Al 1.11 -2.89 0.76; Al 0.11 1.22 -3.11; Al -1.68 -0.48 2.97; N 1.07 -2.38 2.45; N 0.39 -0.68 -3.51"}, "cell 2": {"from_its_crystal_eV": -1.4, "charge_correction_in_that_eV": 0.74, "film's_bonds_changed": {"broken": {"Al–N": 11}, "made": {"Al–N": 11}}, "neighbours_Å": "N 2.04, N 2.14, N 2.15, N 2.25, N 2.53, Al 2.60, N 2.84", "guest's_Bader_charge_e": 1.94, "cell's_moment_μB": 0, "atoms_within_3.6_Å_of_the_guest_xyz": "N 1.31 0.25 -1.55; N 0.86 1.14 1.60; N -1.72 -1.08 -0.71; N 0.66 -1.92 0.96; N -0.94 2.25 -0.68; Al -0.74 2.23 1.11; Al -1.16 -2.36 0.60; N -2.22 1.07 1.41; Al 1.96 -1.43 -1.57; Al -3.06 0.16 -0.14; Al -1.11 -1.86 -2.29; Al 2.83 1.27 1.08; N 0.56 -2.69 -1.86; Al 0.80 0.58 -3.30; Al 0.18 2.99 -1.80; Al 0.62 0.37 3.43; Al 2.72 1.47 -1.78"}, "cell 3": {"from_its_crystal_eV": -0.01, "charge_correction_in_that_eV": 1.31, "film's_bonds_changed": {"broken": {"Al–N": 6}, "made": {"Al–N": 5}}, "neighbours_Å": "N 2.08, N 2.09, N 2.13, N 2.25, N 2.63, Al 2.91, N 2.96", "guest's_Bader_charge_e": 1.89, "cell's_moment_μB": 0, "atoms_within_3.6_Å_of_the_guest_xyz": "N 1.78 -0.40 -1.00; N 0.33 -1.41 1.51; N -0.89 -1.48 -1.24; N -0.21 1.48 1.69; Al 0.61 -1.05 -2.33; N -1.45 2.02 -0.87; Al 0.48 0.06 2.64; Al -1.35 -2.00 1.47; Al -0.30 2.80 0.43; Al -2.79 0.82 -0.09; N -2.63 -0.57 1.23; N 0.13 0.50 -3.27; Al 3.01 1.03 -1.13; Al 1.24 -2.95 1.13; Al -2.47 -1.27 -2.14; Al -1.00 1.96 -2.82"}}}}, "charges_with_no_value": {"0": "In r²SCAN an electron lies in the film, away from the guest, in most or all of the cells.", "+2": "In r²SCAN an electron lies in the film, away from the guest, in most or all of the cells."}, "run_times": ["the guest's starting places, by geometry alone, 3 runs: 7 to 12 s each on 4 vCPUs (AMD EPYC 9755).", "relaxations with a learned potential, and not DFT, 24 runs (109 atoms): 5 to 21 s each on one shared H100.", "relaxations at each charge, in r²SCAN at the searches' cutoff, in our DFT code, 3 runs (109 atoms): 59 to 87 s each on one H100.", "single points in r²SCAN, then r²SCAN+rVV10, then PBEsol, with the search for lower states, in our DFT code, 9 runs (108 to 109 atoms): 38 to 211 s each on 8 vCPUs (AMD EPYC, AMD EPYC 9755).", "single points in HSE06, then DD-PBE0, with the search for lower states, in our DFT code, 3 runs (108 atoms): 12 to 17 s each on one H200.", "relaxations at each charge, in r²SCAN at the searches' cutoff, in our DFT code, 2 runs (109 atoms): 118 to 247 s each on 4 vCPUs (AMD EPYC 9755).", "single points in HSE06, then DD-PBE0, with the search for lower states, in our DFT code, 6 runs (109 atoms): 15 to 32 s each on one H100.", "relaxations of the film with the guest taken out, in r²SCAN at the searches' cutoff, in our DFT code, 3 runs (108 atoms): 122 to 364 s each on 4 vCPUs (AMD EPYC 9755).", "single points in r²SCAN, with the search for lower states, in our DFT code, 3 runs (108 atoms): 44 to 96 s each on 8 vCPUs (AMD EPYC 9755).", "the free atom in r²SCAN, in our DFT code (1 atoms): 70 s on 8 vCPUs (AMD EPYC).", "the free atom in r²SCAN+rVV10, in our DFT code (1 atoms): 98 s on 8 vCPUs (AMD EPYC).", "the free atom in PBEsol, in our DFT code (1 atoms): 54 s on 8 vCPUs (AMD EPYC).", "the free atom in HSE06, in our DFT code (1 atoms): 101 s on 8 vCPUs (AMD EPYC).", "the free atom in DD-PBE0, in our DFT code (1 atoms): 98 s on 8 vCPUs (AMD EPYC 9755).", "the guest's own crystal, relaxed in r²SCAN, in our DFT code (2 atoms): 36 s on 8 vCPUs (AMD EPYC).", "the guest's own crystal, relaxed in r²SCAN+rVV10, in our DFT code (2 atoms): 35 s on 8 vCPUs (AMD EPYC).", "the guest's own crystal, relaxed in PBEsol, in our DFT code (2 atoms): 18 s on 8 vCPUs (AMD EPYC)."]}